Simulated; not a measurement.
{"material": "amorphous Ge₃₂Sn₁₁Se₂₉Te₂₈", "family": "selector and phase-change alloys", "design": {"base": "Ge", "second": "Te", "second_percent": 28, "third": "Se", "third_percent": 29, "fourth": "Sn", "fourth_percent": 11}, "nominal_atomic_percent": {"Ge": 32.0, "Se": 29.0, "Sn": 11.0, "Te": 28.0}, "method": "A learned potential (a NEP) cooled 6 melts of about 100 atoms (starting temperature 1200 K) at 0.7 to 2.1 K/ps, under 0.3 GPa, and another, PET-MAD, annealed them. r²SCAN+rVV10 then relaxed each glass's atoms and volume at 0 K. The melts were cooled under a load, which was chosen to bring six trial glasses near their measured densities. So fast a quench leaves more disorder than a real glass has, and the composition may really crystallise or unmix. The cells were relaxed in r²SCAN+rVV10 at one k-point, without spin, first by VASP and then more tightly by our DFT code, which moved a cell's atoms by up to 0.76 Å. The density, the neighbours, the spectrum and HSE06's levels are our DFT code's, of the cells as it left them. The moduli, the formation energy and any dielectric constant are VASP's, of the cells as VASP had left them. A cell counts as relaxed if no force is over 0.15 eV/Å. A learned potential proposes how the ions follow a strain or a field, and directions in which it slides are pinned. That can leave one cell's modulus a fifth too high. The moduli are Voigt's averages, an upper bound. Neighbours are counted within 0.4 Å of the sum of their covalent radii but not across four-membered rings, and their means are over the atoms. The mean bond length averages each kind of bond's median. The formation energy is from the elements' crystals and molecules, whose runs had their own cutoff and k-meshes, with no correction. The electrons' responses are plain r²SCAN's. The spectrum is our DFT code's, of independent electrons on a 2×2×2 mesh, with the empty bands raised by HSE06's shift. Tauc's line is fitted where α is 100,000 to 400,000 per cm. The index is at 1550 nm, from that spectrum alone. The index leaves out the defects' absorption, below the Tauc gap or under 0.25 eV in r²SCAN. From that cut up to the foot of the range of Tauc's fit, or to 0.2 eV above the cut if that is higher, ε₂ is capped by a curve of Tauc's form, (1 − cut/E)², which is scaled to meet the spectrum there, so that ε₂ falls to zero with no step. That shape is a choice. The index's standard error holds the cut and the cap still. A nearly gapless cell's index can be a fifth from the others'. The gap between a cell's HSE06 levels is left out where its gap at Γ in r²SCAN+rVV10 is under 0.25 eV, as such a cell may have a lower state with spin. In plain r²SCAN the mean gap of the cells whose HSE06 gaps are given is 0.44 eV at Γ, but 0.31 eV on the spectrum's mesh, so a gap at Γ can overstate a cell's band gap.", "check_against_measurements": {"summary": "Against measurements on chalcogenide films and glasses, this method's mean error, and its root-mean-square error in a change, were: density 3% low and 4% (32 cases, and 1 with no value); Young's modulus 14% low and 20% (32 cases); index 7% high and 11% (18 cases); dielectric constant κ 4% high and 24% (8 cases, and 2 with no value); Tauc gap 22% low and 29% (27 cases). Over amorphous materials of all sorts, they were 1% high and 2% for 50 bond lengths, and 1% high and 13% for 53 coordination numbers. Between like materials the Tauc gap did no better than predicting no change. There were too few cases to judge dielectric constant κ. No formation energy or thermal conductivity was compared. The check didn't have the cap on the spectrum, or our DFT code's relaxation, spectra and levels, so the errors with those are untested.", "properties": {"density": {"bar": "met", "least_change_taken_as_resolved": "10%"}, "Young's modulus": {"bar": "missed, with an error in a change of 20%, against a bar of 13% and 44% for predicting no change", "least_change_taken_as_resolved": "22%"}, "refractive index": {"bar": "missed, with an error in a change of 11%, against a bar of 3.5% and 22% for predicting no change", "least_change_taken_as_resolved": "13%"}, "mean bond length": {"bar": "missed, with an error in a change of 2.7% among films, against a bar of 2% and 22% for predicting no change", "least_change_taken_as_resolved": "4%"}, "mean coordination number": {"bar": "missed, with an error in a change of 13% (15% among films), against a bar of 10% and 69% for predicting no change", "least_change_taken_as_resolved": "17%"}}, "failed": {"Tauc gap, between like materials": "an error in a change of 29%, against a bar of 9% and 24% for predicting no change"}}, "density_g_per_cm3": {"mean": 5.251, "standard_error": 0.028, "cells": 6}, "youngs_modulus_gpa": null, "refractive_index": null, "tauc_gap_ev": {"mean": 0.723, "standard_error": 0.08, "cells": 6}, "mean_coordination": {"mean": 2.86, "standard_error": 0.019, "cells": 6}, "mean_bond_length_angstrom": {"mean": 2.629, "standard_error": 0.009, "cells": 6}, "formation_energy_ev_per_atom": {"mean": -0.112, "standard_error": 0.001, "cells": 6}, "reuss_lower_bound_on_youngs_modulus_gpa": null, "neighbours": {"Ge": {"Ge": {"number": 0.375, "median_distance_angstrom": 2.56}, "Se": {"number": 1.641, "median_distance_angstrom": 2.423}, "Sn": {"number": 0.042, "median_distance_angstrom": 2.85}, "Te": {"number": 1.536, "median_distance_angstrom": 2.661}}, "Se": {"Ge": {"number": 1.81, "median_distance_angstrom": 2.423}, "Sn": {"number": 0.546, "median_distance_angstrom": 2.798}}, "Sn": {"Ge": {"number": 0.121, "median_distance_angstrom": 2.85}, "Se": {"number": 1.439, "median_distance_angstrom": 2.798}, "Sn": {"number": 0.03, "median_distance_angstrom": 3.144}, "Te": {"number": 1.515, "median_distance_angstrom": 3.01}}, "Te": {"Ge": {"number": 1.756, "median_distance_angstrom": 2.661}, "Sn": {"number": 0.595, "median_distance_angstrom": 3.01}, "Te": {"number": 0.095, "median_distance_angstrom": 2.817}}}, "spectrum": {"note": "Near and below the gap it includes the defect states that so fast a quench leaves. There one cell's transition can dominate, and so coarse a mesh can exaggerate it.", "photon_energy_ev": [0.2, 0.7, 1.2, 1.7, 2.2, 2.7, 3.2, 3.7], "epsilon_2": [0.0, 4.333, 4.712, 7.235, 9.689, 11.78, 13.002, 13.41]}, "each_cells_hse06_gap_between_levels_at_gamma_ev": [0.645, 0.883, 0.681, null, 0.636, 0.5], "hse06_shift_of_the_spectrum_ev": 0.31, "each_cells_refractive_index": [null, 3.537, 3.876, 3.703, 3.94, 3.808], "notes_on_the_results": {"why_null": "Values of refractive_index and each_cells_refractive_index that aren't known to be sound are left out. Values of youngs_modulus_gpa and reuss_lower_bound_on_youngs_modulus_gpa that aren't known to be sound are left out.", "remarks": ["1 of the 6 melts showed Bragg peaks at first, and ended amorphous only when cooled again, faster.", "Cell 1 gave no response to a field. As VASP had left it, its gap in r²SCAN is under 0.25 eV on the spectrum's finer mesh, which is too narrow for a finite field, and its response is left out.", "Cell 3 gave no response to a field. As VASP had left it, its gap in r²SCAN is under 0.25 eV, which is too narrow for a finite field.", "Cell 4 gave no response to a field. As VASP had left it, its gap in r²SCAN is under 0.25 eV, which is too narrow for a finite field.", "HSE06's highest filled and lowest empty levels at Γ may be a defect's.", "HSE06's shift is how much further apart it puts the six levels on each side of the gap, on average, than r²SCAN does.", "Tauc's line is fitted to the cells' mean r²SCAN spectrum of independent electrons, raised by HSE06's shift, where α is 100,000 to 400,000 cm⁻¹.", "The cells that have a spectrum have a mean density of 5.251 g/cm³."]}, "run_times": ["melt and quench on a learned NEP in LAMMPS, and an anneal on PET-MAD-S 1.6, 6 runs (100 atoms): 744 to 1,258 s each on 4 vCPUs (AMD EPYC, Intel Xeon).", "r²SCAN+rVV10 relaxation in our DFT code, 6 runs (100 atoms): 69 to 343 s each on 8 vCPUs (AMD EPYC).", "r²SCAN optical spectrum and HSE06 levels in our DFT code, 6 runs (100 atoms): 115 to 201 s each on 16 vCPUs (AMD EPYC, Intel Xeon)."]}